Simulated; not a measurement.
{"material": "amorphous SiO₂/largely crystalline HfO₂ with an oxide layer of 50% Gd and 50% Sm", "family": "dipole layers between amorphous silica and largely crystalline hafnia", "design": {"dopant": "Sm", "codopant": "Gd", "share": 50}, "added_cations_1e14_per_cm2": {"Gd": 3.63, "Sm": 3.63}, "method": "Learned potentials made this structure. NEP89 quenched the two films, and PET-MAD relaxed them, and then, with every mass set to 25 u, melted the middle of the stack at 5000 K, held it at 3200 K for 4.5 ps, cooled it to 1400 K in 9 ps and then to 100 K, and relaxed it. r²SCAN in VASP at 420 eV (PAW, Γ point, dipole correction) then relaxed it for up to 12 steps, towards 0.12 eV/Å. Atoms tagged 0 stayed where the potentials put them, and those tagged 2 moved as one body. A threshold shift is the vacuum step of a blank, which is the same stack with a layer of HfO₂, less this stack's. The learned potential is poor for open 4f shells, so it melted Y in place of Gd, and only the DFT relaxation tells the two apart. There Gd is trivalent, with its 4f electrons held in the core, so their levels are left out of the gap. The learned potential is poor for open 4f shells, so it melted Y in place of Sm, and only the DFT relaxation tells the two apart. There Sm is trivalent, with its 4f electrons held in the core, so their levels are left out of the gap. Our DFT code has no PAW file of Eu, Gd or Yb with 4f in the core, so VASP calculated these cells. The undoped ones are our DFT code's.", "check_against_measurements": "This method missed its check: for six elements, differences between mean shifts were 0.32 V off, where 0.25 was allowed and predicting no change gives 0.44. That supports a large change's direction, and not its size. The other quantities are unchecked. Measured with Gd alone, in other stacks: about −0.35 V from a cap of unknown dose, though +0.11 V without the gate's silicon overlayer (Caraveo-Frescas et al., Applied Physics Letters, 2012). No measured shift was compared for Sm.", "limits": "There is no silicon channel, gate metal or fixed charge, and the layer was put at the interface by hand. The potentials have no explicit long-range electrostatics. PET-MAD's energies favour large dipoles more than r²SCAN's do, so it probably exaggerates differences between layers. The slab's free faces can set its gap. The melt's height is fixed by an assumed volume for each oxide, which the added thickness mostly repeats.", "note": "This is one small glass. Its step scatters from glass to glass by 0.6 to 1.2 V, depending on the layer, so only the mean of many is a prediction. A state's shares are of its weight inside VASP's PAW spheres, and another division would give other shares.", "caution": "Some of these results are doubtful; see the notes after them.", "zero_of_the_shifts": "The blank only adds HfO₂ to HfO₂, which should shift nothing, yet its vacuum step lies 0.26 ± 0.05 V from that of the stack with no layer, for an unknown cause. So the zero of these shifts is unsure by about that much, and those from the blank were mostly more negative than the measured ones.", "threshold_shift_of_all_cells_V": {"mean": -0.564, "standard_error": 0.083, "cells": 127, "mean_from_the_stack_with_no_layer": -0.296}, "r2SCAN": {"vacuum_step_hafnia_less_silica_eV": -1.327, "slab_gap_eV": 4.559, "highest_filled_state_shares": {"O": 0.91, "Si": 0.0, "Hf": 0.08, "Sm": 0.01, "Gd": 0.0}, "lowest_empty_state_shares": {"O": 0.15, "Si": 0.0, "Hf": 0.85, "Sm": 0.0, "Gd": 0.0}, "threshold_shift_V": -0.53, "largest_force_left_eV_per_angstrom": 0.15, "dopants": {"Gd": {"effective_coordination_number": 4.81, "oxygen_bond_angstrom": 2.259, "share_of_its_oxygens_on_Si": 0.31, "share_of_its_oxygens_on_Hf": 0.62}, "Sm": {"effective_coordination_number": 5.44, "oxygen_bond_angstrom": 2.32, "share_of_its_oxygens_on_Si": 0.26, "share_of_its_oxygens_on_Hf": 0.74}}, "Si_O_Si_bridges": 43, "oxygens_on_one_Si": 10, "O_O_bonds": 0}, "structure_from_the_learned_potentials": {"cell_angstrom": [10.5, 10.5, 29.0], "elements": "O O Si O Si O O O O O Si Si O O O O O O O Si O O Si O O O O O Si O O O O Si O Si O Si O O Si O O O Si O O O Si O Si Si Si Si Si O O O O O O O O O Si Si Si Si O Si O Si Hf O O O Hf Hf O O O O O O Hf Hf O O O O O O O O O O O O O O O Hf Hf O O Hf Hf O O Hf Hf O O O Hf O O Hf Hf Hf O Hf O O O O O Hf O O Hf Hf O Hf O O O O Hf Hf O O Hf Hf Sm O Sm Gd O Sm Gd O O O O Gd O O O O O Sm Gd O", "tags": "00010011011110000011101100110101000001010110010010111111110011111000000011221221212122212111122122222211211112222122112211212112221121111212111211111111111111111111", "positions_angstrom": [[3.497, 2.172, 6.1], [4.709, 10.22, 8.426], [0.591, 2.062, 8.461], [7.4, 2.552, 9.251], [2.102, 1.363, 6.11], [1.678, 7.81, 5.002], [0.74, 1.941, 10.036], [3.441, 0.902, 10.553], [9.574, 1.588, 8.118], [8.566, 0.309, 10.274], [6.734, 3.995, 9.651], [9.284, 5.087, 11.313], [5.33, 3.942, 10.586], [1.025, 2.388, 5.444], [9.637, 4.157, 6.192], [4.038, 8.484, 5.654], [7.383, 0.137, 8.069], [5.687, 0.768, 6.26], [5.051, 7.898, 10.42], [3.842, 4.492, 11.115], [9.931, 6.148, 10.249], [10.448, 8.305, 8.735], [4.646, 1.008, 9.423], [7.866, 4.648, 10.615], [1.365, 6.654, 7.382], [8.922, 6.267, 7.813], [8.227, 8.113, 9.847], [2.379, 7.938, 9.645], [2.509, 8.99, 5.76], [9.493, 9.189, 12.041], [2.26, 10.498, 5.234], [4.424, 9.535, 12.302], [4.19, 7.248, 8.03], [8.236, 1.189, 8.937], [9.948, 6.637, 5.467], [6.011, 10.142, 7.401], [7.526, 5.428, 5.773], [3.843, 7.231, 9.598], [5.747, 3.474, 6.174], [1.259, 4.114, 14.179], [4.978, 2.168, 6.714], [5.913, 3.915, 15.592], [10.407, 3.876, 11.532], [4.911, 2.234, 8.357], [9.001, 5.64, 6.321], [8.976, 5.73, 12.766], [5.216, 6.1, 6.134], [1.629, 1.094, 7.658], [1.186, 2.821, 11.313], [0.963, 3.523, 7.821], [5.527, 8.366, 11.896], [9.346, 7.163, 9.122], [4.561, 0.589, 11.774], [2.544, 5.097, 13.941], [8.312, 9.343, 10.925], [3.595, 5.765, 10.177], [3.6, 4.851, 12.706], [2.592, 3.501, 10.85], [6.573, 4.87, 8.227], [2.074, 9.091, 7.312], [4.621, 1.342, 13.199], [5.757, 0.884, 10.661], [0.776, 9.906, 14.006], [8.831, 0.347, 14.07], [9.686, 9.531, 13.615], [6.244, 4.941, 6.62], [4.938, 7.596, 6.662], [1.471, 7.997, 8.308], [6.199, 8.6, 6.934], [1.042, 6.544, 5.783], [1.518, 5.007, 5.499], [0.704, 3.779, 6.219], [9.998, 9.346, 19.846], [4.697, 4.859, 20.323], [6.352, 6.576, 22.183], [9.852, 4.053, 21.993], [7.716, 3.753, 16.336], [8.102, 5.461, 22.475], [8.098, 9.34, 23.929], [8.078, 10.256, 20.197], [6.352, 4.052, 21.991], [8.152, 5.182, 20.281], [2.852, 6.575, 22.185], [7.343, 1.743, 16.608], [4.601, 5.462, 22.475], [1.1, 0.213, 22.461], [8.105, 6.901, 23.995], [1.31, 1.543, 15.952], [9.851, 1.332, 22.175], [9.848, 0.12, 18.248], [6.634, 7.512, 19.444], [6.179, 2.091, 19.214], [6.687, 4.582, 18.021], [4.599, 9.341, 23.933], [4.602, 6.9, 23.998], [9.911, 5.203, 18.237], [6.349, 9.304, 21.98], [4.6, 4.087, 23.944], [9.852, 6.578, 22.173], [4.599, 1.645, 23.99], [9.852, 9.307, 21.978], [6.352, 8.05, 23.566], [4.667, 4.975, 16.755], [2.569, 0.483, 18.281], [2.852, 9.302, 21.979], [1.315, 8.087, 14.939], [9.897, 3.89, 19.74], [9.029, 3.505, 14.845], [1.268, 2.93, 19.271], [1.1, 5.461, 22.474], [9.852, 8.049, 23.56], [1.102, 4.087, 23.946], [1.101, 1.644, 23.992], [8.347, 2.621, 20.09], [2.852, 8.05, 23.566], [2.851, 1.328, 22.174], [9.587, 7.776, 18.75], [6.536, 3.887, 19.945], [9.852, 2.794, 23.573], [6.351, 2.794, 23.572], [6.421, 10.23, 18.061], [0.813, 1.488, 17.901], [8.1, 4.087, 23.948], [1.387, 8.21, 19.575], [2.85, 4.051, 21.99], [4.546, 0.125, 20.375], [4.251, 8.717, 18.743], [4.6, 0.212, 22.459], [1.097, 6.9, 23.995], [6.351, 1.328, 22.177], [7.989, 1.241, 18.565], [2.87, 4.328, 19.62], [8.101, 1.645, 23.994], [2.806, 9.635, 19.807], [1.022, 0.132, 20.371], [3.925, 3.432, 18.043], [1.078, 5.317, 20.279], [1.1, 9.34, 23.932], [0.88, 6.593, 18.447], [8.101, 0.215, 22.46], [5.596, 6.756, 16.411], [8.248, 5.798, 15.971], [6.116, 9.28, 19.797], [2.851, 2.794, 23.569], [4.866, 8.814, 16.628], [4.603, 0.618, 15.925], [7.959, 6.445, 18.25], [4.607, 1.344, 17.995], [0.774, 6.994, 16.454], [7.056, 7.167, 14.596], [6.561, 0.714, 14.8], [3.381, 5.157, 15.315], [5.68, 7.216, 12.974], [6.938, 9.208, 11.796], [9.572, 8.111, 14.46], [2.905, 0.582, 14.558], [1.34, 1.874, 12.618], [6.531, 9.15, 15.188], [9.489, 2.646, 17.869], [1.717, 6.551, 13.774], [2.763, 5.753, 18.235], [10.028, 5.501, 14.608], [10.471, 2.05, 14.272], [2.972, 9.012, 15.411]]}, "structure_after_r2SCAN": {"cell_angstrom": [10.5, 10.5, 29.0], "elements": "O O Si O Si O O O O O Si Si O O O O O O O Si O O Si O O O O O Si O O O O Si O Si O Si O O Si O O O Si O O O Si O Si Si Si Si Si O O O O O O O O O Si Si Si Si O Si O Si Hf O O O Hf Hf O O O O O O Hf Hf O O O O O O O O O O O O O O O Hf Hf O O Hf Hf O O Hf Hf O O O Hf O O Hf Hf Hf O Hf O O O O O Hf O O Hf Hf O Hf O O O O Hf Hf O O Hf Hf Sm O Sm Gd O Sm Gd O O O O Gd O O O O O Sm Gd O", "tags": "00010011011110000011101100110101000001010110010010111111110011111000000011221221212122212111122122222211211112222122112211212112221121111212111211111111111111111111", "positions_angstrom": [[3.497, 2.172, 6.1], [4.709, 10.22, 8.426], [0.591, 2.062, 8.461], [7.436, 2.562, 9.209], [2.102, 1.363, 6.11], [1.678, 7.81, 5.002], [0.762, 2.046, 10.042], [3.564, 1.075, 10.579], [9.574, 1.588, 8.118], [8.578, 0.312, 10.265], [6.803, 3.998, 9.622], [9.345, 5.146, 11.267], [5.42, 3.887, 10.525], [1.025, 2.388, 5.444], [9.637, 4.157, 6.192], [4.038, 8.484, 5.654], [7.383, 0.137, 8.069], [5.687, 0.768, 6.26], [5.0, 8.223, 10.387], [3.993, 4.535, 11.046], [10.011, 6.145, 10.17], [10.448, 8.305, 8.735], [4.696, 1.015, 9.395], [7.955, 4.632, 10.577], [1.365, 6.654, 7.382], [8.922, 6.267, 7.813], [8.223, 8.089, 9.834], [2.373, 7.921, 9.648], [2.509, 8.99, 5.76], [9.653, 9.174, 11.884], [2.26, 10.498, 5.234], [4.543, 9.799, 12.375], [4.19, 7.248, 8.03], [8.236, 1.189, 8.937], [9.948, 6.637, 5.467], [6.011, 10.142, 7.401], [7.526, 5.428, 5.773], [3.894, 7.349, 9.606], [5.747, 3.474, 6.174], [1.634, 4.228, 14.177], [4.978, 2.168, 6.714], [6.235, 4.05, 15.397], [10.517, 4.0, 11.6], [4.911, 2.234, 8.357], [9.001, 5.64, 6.321], [8.983, 5.932, 12.634], [5.216, 6.1, 6.134], [1.629, 1.094, 7.658], [1.318, 2.976, 11.243], [0.963, 3.523, 7.821], [5.508, 8.537, 11.891], [9.356, 7.166, 9.098], [4.76, 0.801, 11.727], [2.898, 5.201, 13.859], [8.376, 9.331, 10.891], [3.891, 5.909, 10.258], [3.88, 4.746, 12.648], [2.637, 3.728, 10.669], [6.573, 4.87, 8.227], [2.074, 9.091, 7.312], [4.969, 1.668, 13.043], [5.895, 0.851, 10.539], [1.133, 10.033, 13.692], [9.194, 0.453, 13.838], [10.041, 9.636, 13.398], [6.244, 4.941, 6.62], [4.938, 7.596, 6.662], [1.471, 7.997, 8.308], [6.199, 8.6, 6.934], [1.042, 6.544, 5.783], [1.518, 5.007, 5.499], [0.704, 3.779, 6.219], [10.427, 9.662, 19.556], [5.134, 5.206, 20.019], [6.784, 6.952, 21.862], [10.284, 4.43, 21.672], [8.066, 3.95, 16.085], [8.534, 5.837, 22.154], [8.53, 9.716, 23.608], [8.513, 10.598, 19.926], [6.784, 4.428, 21.67], [8.573, 5.516, 19.971], [3.283, 6.952, 21.863], [7.778, 1.94, 16.335], [5.033, 5.838, 22.154], [1.532, 0.59, 22.14], [8.537, 7.277, 23.674], [1.674, 1.715, 15.811], [10.283, 1.709, 21.854], [10.253, 0.408, 17.974], [7.007, 7.836, 19.198], [6.648, 2.402, 18.935], [7.078, 4.835, 17.742], [5.031, 9.717, 23.612], [5.034, 7.277, 23.677], [10.351, 5.521, 17.918], [6.781, 9.68, 21.658], [5.032, 4.463, 23.623], [10.284, 6.955, 21.852], [5.031, 2.022, 23.668], [10.284, 9.683, 21.656], [6.784, 8.427, 23.244], [5.1, 5.188, 16.568], [3.006, 0.759, 17.996], [3.283, 9.678, 21.658], [1.729, 8.252, 14.634], [10.311, 4.246, 19.438], [9.278, 3.671, 14.54], [1.677, 3.287, 19.014], [1.532, 5.838, 22.153], [10.284, 8.425, 23.239], [1.534, 4.464, 23.625], [1.533, 2.021, 23.67], [8.791, 2.962, 19.8], [3.283, 8.426, 23.245], [3.282, 1.704, 21.852], [10.028, 8.084, 18.498], [6.984, 4.198, 19.662], [10.283, 3.171, 23.252], [6.783, 3.17, 23.25], [6.872, 10.509, 17.803], [1.236, 1.757, 17.755], [8.532, 4.463, 23.626], [1.804, 8.57, 19.272], [3.282, 4.428, 21.669], [4.967, 0.5, 20.064], [4.675, 8.998, 18.579], [5.032, 0.588, 22.138], [1.528, 7.276, 23.674], [6.783, 1.705, 21.856], [8.419, 1.531, 18.303], [3.291, 4.678, 19.363], [8.533, 2.021, 23.672], [3.232, 9.961, 19.53], [1.434, 0.509, 20.038], [4.314, 3.718, 17.85], [1.483, 5.679, 19.988], [1.532, 9.716, 23.61], [1.294, 6.918, 18.183], [8.533, 0.591, 22.139], [6.064, 6.922, 16.208], [8.574, 5.943, 15.68], [6.53, 9.604, 19.534], [3.283, 3.17, 23.248], [5.242, 8.994, 16.391], [5.006, 0.81, 15.67], [8.319, 6.815, 17.86], [5.057, 1.631, 17.725], [1.207, 7.277, 16.207], [7.372, 7.269, 14.159], [6.945, 0.92, 14.524], [3.777, 5.413, 15.18], [5.52, 7.34, 12.922], [7.046, 9.175, 11.847], [10.0, 8.233, 14.261], [3.238, 0.804, 14.384], [1.638, 2.068, 12.529], [6.933, 9.319, 14.89], [9.901, 2.939, 17.578], [2.113, 6.65, 13.541], [3.192, 6.089, 17.989], [10.388, 5.695, 14.382], [10.752, 2.176, 14.19], [3.31, 9.216, 15.178]]}, "notes_on_the_results": {"known_limit": "Where our DFT code holds a lanthanide's 4f shell in the core, it uses pslibrary's PAW files with an added f projector. That projector was set by agreement with VASP, so a repeat in VASP isn't wholly independent. "}, "run_times": ["melt and quench of 2 cells with the learned potential PET-MAD, 64 runs (164 atoms): 3,923 to 6,856 s each on 4 vCPUs (AMD EPYC).", "r²SCAN relaxation in VASP, 127 runs (164 atoms): 1,276 to 7,498 s each on 16 vCPUs (AMD EPYC, Intel Xeon).", "HSE06 single point in VASP, 4 runs (164 atoms): 1,474 to 2,266 s each on 16 vCPUs (AMD EPYC)."]}